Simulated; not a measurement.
{"formula": "K2Fe(SeO4)2·2H2O", "space_group": "P-1", "property": "refractive index and optical absorption", "method": {"name": "r²SCAN+U by independent particles, moved to HSE06's gap, without excitons, local fields, phonons or spin–orbit coupling", "program": "dft", "known_error": "We have no test on magnets, and in our tests on 54 other crystals with direct gaps over 1.2 eV, it missed the refractive index measured below the gap by 3% on average."}, "notes": ["In a magnet one shift for all transitions is crude, and those within an ion's own shell, which colour many such crystals, are missing.", "The onsets share the error of HSE06's gap. In our tests on 44 magnetic insulators of 3d metals, HSE06 missed the measured gap, mostly an edge of absorption, by 0.7 eV on average, and was usually too wide.", "The remaining notes are on the crystal's structure and ground state.", "In our tests on oxides, the gap in r²SCAN with a U missed measured ones by 0.5 eV on average, and was about as often too wide as too narrow.", "r²SCAN+U can choose the wrong magnetic order, or give one to a crystal that really has none."], "caution": "Some of these results are doubtful; see the notes after them.", "values": {"refractive_index_at_long_wavelengths": 1.66, "electronic_permittivity": 2.75, "refractive_index_at_589_nm": 1.68, "refractive_index_at_589_nm_by_polarisation": {"at 15° from c": 1.65, "at 35° from b": 1.69, "at 38° from a": 1.7}, "birefringence_at_long_wavelengths": 0.039, "birefringence_at_589_nm": 0.045, "abbe_number": 42, "onset_of_direct_absorption_at_1_per_μm_eV": 4.15, "onset_above_band_gap_eV": 1.03, "onset_of_direct_absorption_at_10_per_μm_eV": 6.28, "direct_absorption_at_589_nm_per_μm": 0, "efficiency_of_an_ideal_solar_cell_0.5_μm_thick_by_direct_absorption_percent": 0.4}, "structure": {"cell": {"a": 5.605, "b": 6.526, "c": 7.471, "alpha": 110.66, "beta": 96.85, "gamma": 105.08}, "sites": [["K", "2i", 0.281, 0.681, 0.2611], ["Fe", "1a", 0, 0, 0], ["H", "2i", 0.132, 0.9868, 0.6824], ["H", "2i", 0.15, 0.156, 0.394], ["Se", "2i", 0.3635, 0.6939, 0.7725], ["O", "2i", 0.0352, 0.009, 0.2936], ["O", "2i", 0.146, 0.7233, 0.9054], ["O", "2i", 0.2701, 0.4251, 0.6135], ["O", "2i", 0.3671, 0.2553, 0.0753], ["O", "2i", 0.397, 0.8765, 0.6644]], "relaxed_in": "r²SCAN+U (U = 2.5 eV on Fe)", "starting_structure": "a calculated one from the Open Quantum Materials Database"}, "ground_state": {"method": "r²SCAN+U", "program": "dft", "energy_above_hull_meV_per_atom": 20, "magnetic_order": "antiferromagnetic"}, "notes_on_the_results": {"notes": ["Every transition is moved up by 0.65 eV, which makes the least direct gap 3.14 eV, as in HSE06. That is also its band gap, to within 0.02 eV.", "The transition across r²SCAN+U's least direct gap is forbidden or nearly so: its Kane energy 2|p|²/m is under 0.01 eV. The first transition at that point whose mean Kane energy is 1 eV or more lies 2.88 eV higher.", "Direct absorption that is under 1 per μm, but can still matter in a thick piece, begins at the least direct gap of 3.14 eV.", "Some polarisation reaches 1 per μm at 3.94 eV, but from 4.78 to 4.96 eV none does, and only at 5.81 eV do they all. The first polarisation lies at 41° from a and the last at 25° from c, 83° apart. In between, the strongest absorption falls back to 0.57 per μm, at 4.82 eV.", "Up to 10 eV, the mean ε₂, smoothed by 0.1 eV, has peaks of 1.6 at 6.8 eV, 2.2 at 7.6 eV and 2.7 at 9.3 eV.", "Sunlight (AM1.5G) offers 1.3 mA/cm² above the band gap of 3.13 eV, of which a film 500 nm thick on a mirror, with no reflection at its front, absorbs 0.1. With only the radiative loss of a perfect absorber with that gap, a film's efficiency would be 0.4%.", "A weaker band lies below the main absorption, and the onset at 1 per μm may be either's."]}, "run_times": {"this_property": ["HSE06 single point with band energies (38 atoms, 18 k-points, bands at 6 k-points, spin-polarised): 57 s on 16 vCPUs (AMD EPYC).", "r²SCAN+U single point with independent-particle optics (38 atoms, 100 k-points, 247 bands, k·p interpolation between the k-points, spin-polarised): 6.7 min on 16 vCPUs (Intel Xeon).", "r²SCAN+U single point with independent-particle optics (38 atoms, 100 k-points, 1 k-point for the optics, 63 empty bands, spin-polarised): 79 s on 16 vCPUs (AMD EPYC).", "Together these used 2.4 vCPU-hours."]}}